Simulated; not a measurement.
{"formula": "FeAu5", "space_group": "P-62m", "property": "Mössbauer parameters", "of": {"nucleus": "197Au"}, "method": {"name": "r²SCAN", "program": "dft", "known_error": "Those of linear gold(I) were 11 to 38% too small, and those of square-planar gold(III) up to 1.9 mm/s off, most of all where the measured one is near zero. These runs use the DFT code's usual PAW data, as the ground state did."}, "notes": ["The hyperfine field rests on the calculated magnetic order, leaves out its orbital and dipolar parts, which can be as large, and isn't given as a value. It has hardly been tested at this nucleus, and may be several times off.", "Spin–orbit coupling is left out, which can move the gradients at and beside Au. In our tests it moved some heavy elements' by next to nothing, and Bi's in Bi₂Se₃ by over half.", "The gradients are those of the magnetic state, whose order, uneven filling of the orbitals or slight distortion can give a site a gradient or an asymmetry that the structure's symmetry forbids.", "The remaining notes are on the crystal's structure and ground state.", "r²SCAN puts the magnetic metals Cr, Fe and Co too low in energy beside many of their compounds, so one that has been made can seem unstable, most of all where that element is among its competing phases.", "r²SCAN can give a metal moments that are too large, or that the real one lacks, and can choose the wrong order."], "caution": "The crystal's structure or ground state is in some doubt; see the notes after the results.", "values": {"sites": {"Au1": {"isomer_shift_mm_per_s": null, "quadrupole_splitting_mm_per_s": 0.11, "Vzz_1e21_V_per_m2": 1.02, "asymmetry": 0, "Vzz_axis": "along c", "contact_hyperfine_field_T": null}, "Au2": {"isomer_shift_mm_per_s": null, "quadrupole_splitting_mm_per_s": 0.62, "Vzz_1e21_V_per_m2": 5.6, "asymmetry": 0.48, "Vzz_axis": "along c", "contact_hyperfine_field_T": null}}}, "structure": {"cell": {"a": 4.927, "c": 4.816}, "sites": [["Fe", "1a", 0, 0, 0], ["Au", "2c", "1/3", "2/3", 0], ["Au", "3g", 0.326, 0, 0.5]], "relaxed_in": "r²SCAN", "starting_structure": "a calculated one from the Alexandria database"}, "ground_state": {"method": "r²SCAN", "program": "dft", "energy_above_hull_meV_per_atom": 64, "magnetic_order": "ferromagnetic", "kind_of_order_is_decided_in_this_method": false}, "notes_on_the_results": {"notes": ["The parameters are for atoms at rest. Velocities are for the γ ray of 77.3 keV. The splitting has the sign of eQVzz, for the ground level's tabulated quadrupole moment Q of +547 mb (Stone, IAEA, INDC(NDS)-0833, 2021). A site's number counts its element's sites in the structure's order.", "At Au1 the isomer shift comes out as +0.78 mm/s.", "At Au1 the calculation gives a contact hyperfine field of −89.9 T, counted as positive along the crystal's net spin moment.", "At Au2 the isomer shift comes out as −0.23 mm/s.", "At Au2 the calculation gives a contact hyperfine field of −12.0 T, counted as positive along the crystal's net spin moment.", "By Löwdin's projections in the DFT code, Au1's d orbitals hold 9.74 electrons, and dxy + dx²−y² − (dxz + dyz)/2 − dz² is −0.03, with z along the axis of Vzz; Au2's d orbitals hold 9.76 electrons, and dxy + dx²−y² − (dxz + dyz)/2 − dz² is 0.00, with z along the axis of Vzz. These counts move charge from anions to cations, so they compare only between sites with like neighbours, and to about 0.03 electron. A positive imbalance makes Vzz more positive, but uneven p orbitals, which aren't counted, often outweigh it.", "The isomer shift is against a source in Pt, from the density at the nucleus by a straight line that is fitted to the measured shifts of 12 sites. It misses those by nearly a fifth of their range, so the shift isn't given as a value.", "The remaining notes are on the crystal's structure and ground state.", "The magnetic order is undecided, since the lowest states are too close to rank with confidence."]}, "run_times": {"this_property": ["r²SCAN single point with electric field gradients (6 atoms, 17×17×17 k-mesh, spin-polarised): 4.5 min on 4 vCPUs (Intel Xeon).", "r²SCAN single point with electric field gradients on a coarser k-mesh as a check (6 atoms, 13×13×13 k-mesh, spin-polarised): 4.1 min on 4 vCPUs (Intel Xeon).", "r²SCAN single point (6 atoms, 10×10×10 k-mesh, spin-polarised): 3.0 min on 4 vCPUs (Intel Xeon).", "Together these used 46 vCPU-minutes."]}}